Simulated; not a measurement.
{"formula": "FeRh9Ir2", "space_group": "P4/mmm", "property": "plasma frequency and Fermi velocity", "method": {"name": "r²SCAN", "program": "The DFT code and BoltzTraP2 26.3.1", "known_error": "In our tests on 28 metals, its plasma frequencies missed the measured ones by 13% in the median and were mostly too high, most of all in the magnets Fe and FeSn, at 1.7 and 2.6 times the measured."}, "notes": ["BoltzTraP2 interpolated the bands from 14280 irreducible k-points. The sums over the Fermi surface are at 300 K, without spin–orbit coupling. The plasma frequency is Drude's, unscreened. All electrons are taken to have one mean free path λ, which isn't calculated. Correlations that make electrons heavier are left out.", "These are the figures of the magnetic order that is given, and can change much with that order.", "The remaining notes are on the crystal's structure and ground state.", "r²SCAN puts the magnetic metals Cr, Fe and Co too low in energy beside many of their compounds, so one that has been made can seem unstable, most of all where that element is among its competing phases.", "r²SCAN can give a metal moments that are too large, or that the real one lacks, and can choose the wrong order."], "caution": "Some of these results are doubtful; see the notes after them.", "values": {"plasma_frequency_eV": 4.67, "rms_fermi_velocity_1e5_m_per_s": 3.31, "resistivity_times_mean_free_path_1e-16_ohm_m2": 8.29, "lowest_plasma_frequency_eV": 3.83, "highest_plasma_frequency_eV": 5.04, "resistivity_times_mean_free_path_along_best_axis_1e-16_ohm_m2": 7.31, "resistivity_times_mean_free_path_along_worst_axis_1e-16_ohm_m2": 11.3}, "structure": {"cell": {"a": 3.798, "c": 11.402}, "sites": [["Fe", "1a", 0, 0, 0], ["Rh", "1c", 0.5, 0.5, 0], ["Rh", "2e", 0, 0.5, 0.5], ["Rh", "2h", 0.5, 0.5, 0.3334], ["Rh", "4i", 0, 0.5, 0.1655], ["Ir", "2g", 0, 0, 0.332]], "relaxed_in": "r²SCAN", "starting_structure": "a calculated one from the Alexandria database"}, "ground_state": {"method": "r²SCAN", "program": "dft", "energy_above_hull_meV_per_atom": 24, "magnetic_order": "antiferromagnetic"}, "notes_on_the_results": {"notes": ["The plasma frequency is 5.04 eV in the ab plane and 3.83 along c, with a root mean square of 4.67. On their own k-mesh, these sums have 1.05 states per eV and atom at the Fermi level.", "The resistivity times λ is 7.31 × 10⁻¹⁶ Ω m² in the ab plane and 11.3 along c, with a harmonic mean of 8.29.", "These figures aren't quite converged: between the two densest k-meshes that were used, the lowest, the middle and the highest plasma frequency differ by 0.08, 0.18 and 0.16 eV, and their root mean square by 3%."]}, "run_times": {"this_property": ["r²SCAN single point with band energies, 115 runs (24 atoms, 300 k-points, spin-polarised): from 55 s (bands at 50 k-points) to 7.4 min (bands at 222 k-points) on 16 vCPUs, summing to 4.3 h.", "BoltzTraP2, band interpolation and Boltzmann transport, 5 runs (24 atoms): from 6 s (44 bands, 50 irreducible k-points) to 31 s (46 bands, 1,890 irreducible k-points) on 4 vCPUs (Intel Xeon), summing to 65 s.", "BoltzTraP2, band interpolation and Boltzmann transport, 2 runs (24 atoms, 46 bands): 1.9 min (5,112 irreducible k-points) and 15 min (14,280 irreducible k-points) on 32 vCPUs (Intel Xeon).", "Together these used 78 vCPU-hours."]}}